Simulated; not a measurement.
{"formula": "Ba5SnTe6", "space_group": "C2/m", "property": "band gap", "method": {"name": "HSE06, without phonons or spin–orbit coupling, but for the values that name the coupling", "program": "dft", "known_error": "In our tests on 150 semiconductors to which it gave 1 to 4 eV, HSE06 missed the measured gap by 0.3 eV on average, and was up to about 1 eV too narrow in ionic ones."}, "notes": ["The change that spin–orbit coupling makes to the gap is from HSE06 made self-consistent with it.", "In our tests on 16 gaps under 4 eV, HSE06 with the coupling was 0.2 eV narrower than measured on average, and it can be 1 eV narrower in an ionic crystal.", "Coordinates of k are in the reciprocal axes of the conventional cell."], "structure": {"cell": {"a": 8.472, "b": 14.67, "c": 8.472, "beta": 109.51}, "sites": [["Ba", "2a", 0, 0, 0], ["Ba", "4g", 0, 0.3315, 0], ["Ba", "4h", 0, 0.1661, 0.5], ["Sn", "2d", 0, 0.5, 0.5], ["Te", "4i", 0.2618, 0, 0.7429], ["Te", "8j", 0.2403, 0.34, 0.7414]], "relaxed_in": "r²SCAN+rVV10", "starting_structure": "a calculated one from the Alexandria database"}, "values": {"band_gap_eV": 2.3, "gap_type": "indirect", "valence_top_at": "zone-boundary point k = (0, 0, 0.5)", "conduction_bottom_at": "zone-boundary point k = (0.5, 0.5, −0.5)", "least_direct_gap_eV": 2.52, "least_direct_gap_at": "zone-boundary point k = (0.5, 0.5, −0.5)", "band_gap_with_spin_orbit_eV": 2.18, "least_direct_gap_with_spin_orbit_eV": 2.42}, "ground_state": {"method": "r²SCAN+rVV10", "program": "dft", "energy_above_hull_meV_per_atom": 37, "band_gap_eV": 1.96, "band_gap_with_spin_orbit_eV": 1.83, "magnetic_order": "none"}, "run_times": {"this_property": ["HSE06 single point with band energies, 3 runs (12 atoms): from 23 s (8 k-points, bands at 1 k-point) to 38 s (3×3×3 k-mesh, bands at 6 k-points) on 16 vCPUs (AMD EPYC), summing to 93 s.", "HSE06+SOC single point with band energies (12 atoms, 8 k-points, bands at 1 k-point): 92 s on 32 vCPUs (AMD EPYC).", "Together these used 74 vCPU-minutes."]}}